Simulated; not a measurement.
{"formula": "NaCuTe", "space_group": "P4/nmm", "property": "Seebeck coefficient against doping and temperature", "of": {"carriers": "electrons"}, "method": {"name": "Boltzmann equation at a constant relaxation time, on r²SCAN's bands with spin–orbit coupling", "program": "The DFT code and BoltzTraP2 26.3.1", "known_error": "In our only tests with gaps over 1 eV in r²SCAN, on three oxides and TiCoSb, whose gaps reach 2.2 eV, it fell short of all 14 measured coefficients, typically by a third."}, "notes": ["BoltzTraP2 interpolated the bands from 195 k-points that symmetry leaves distinct, and misses further points near the edges by about 1 meV.", "Each mass is that of one parabolic band with as many electrons and the same conductivity or Seebeck coefficient.", "The values without an axis are for grains of all orientations side by side.", "While one sign of carrier conducts, the coefficient depends on how the relaxation time changes with energy, and not on its length. The second set of values has scattering in proportion to the density of states, which in doped crystals missed measurements by more, nearly always falling short, and sometimes had the wrong sign.", "Doping only moves the Fermi level in the static crystal's bands, which is crude at 10²¹ per cm³. Phonon drag and polarons are left out, and whether the crystal can be so doped or so heated isn't calculated.", "The remaining notes are on the crystal's structure and ground state.", "A real form can lie above another if it is made at high pressure or temperature. DFT can also misrank two forms, as r²SCAN puts rutile above anatase, and hcp Co above bcc.", "r²SCAN puts Cu's and Ag's filled d levels too high, so such a compound's gap is typically 0.6 to 1.1 eV too narrow, and can close.", "With spin–orbit coupling a gap in r²SCAN is usually too narrow, so it needn't be nearer the real one than the gap without."], "caution": "Some of these results are doubtful; see the notes after them.", "values": {"net_doping_per_cm3": [1e+18, 1e+19, 1e+20, 1e+21], "seebeck_coefficient_microvolt_per_K": {"300 K": [-245, -89, -57, null], "600 K": [-342, -167, -115, null], "900 K": [-438, -261, -178, null]}, "seebeck_coefficient_with_scattering_by_density_of_states_microvolt_per_K": {"300 K": [-193, -52, 54, null], "600 K": [-278, -103, 26, null], "900 K": [-337, -151, -7, null]}, "seebeck_coefficient_by_axis_microvolt_per_K": {"a": {"300 K": [-244, -89, -62, null], "600 K": [-341, -166, -121, null], "900 K": [-441, -264, -185, null]}, "c": {"300 K": [-246, -90, -48, null], "600 K": [-343, -167, -101, null], "900 K": [-434, -254, -162, null]}}, "conductivity_over_relaxation_time_1e18_per_ohm_m_s": {"300 K": [0.19, 1.7, 12, null], "600 K": [0.17, 1.6, 11, null], "900 K": [0.14, 1.4, 10, null]}, "conductivity_over_relaxation_time_by_axis_1e18_per_ohm_m_s": {"a": {"300 K": [0.19, 1.7, 12, null], "600 K": [0.17, 1.6, 11, null], "900 K": [0.14, 1.4, 10, null]}, "c": {"300 K": [0.19, 1.7, 12, null], "600 K": [0.17, 1.6, 11, null], "900 K": [0.14, 1.4, 9.5, null]}}, "undoped_seebeck_coefficient_microvolt_per_K": {"600 K": -572, "900 K": -407}, "undoped_seebeck_coefficient_with_scattering_by_density_of_states_microvolt_per_K": {"600 K": -893, "900 K": -603}, "undoped_seebeck_coefficient_by_axis_microvolt_per_K": {"a": {"600 K": -464, "900 K": -324}, "c": {"600 K": -835, "900 K": -612}}, "undoped_conductivity_over_relaxation_time_1e18_per_ohm_m_s": {"600 K": 9e-05, "900 K": 0.0059}, "undoped_conductivity_over_relaxation_time_by_axis_1e18_per_ohm_m_s": {"a": {"600 K": 9.6e-05, "900 K": 0.0063}, "c": {"600 K": 7.9e-05, "900 K": 0.0051}}, "undoped_carriers_of_each_sign_per_cm3": {"600 K": 430000000000000.0, "900 K": 3.3e+16}, "fermi_level_above_the_conduction_band_bottom_eV": {"300 K": [0.0, 0.11, 0.38, null], "600 K": [-0.07, 0.08, 0.33, null], "900 K": [-0.17, 0.02, 0.28, null]}, "conductivity_mass_in_electron_masses": {"300 K": [0.15, 0.16, 0.24, null], "600 K": [0.17, 0.18, 0.26, null], "900 K": [0.2, 0.21, 0.28, null]}, "seebeck_mass_in_electron_masses": {"300 K": [0.14, 0.15, 0.42, null], "600 K": [0.15, 0.17, 0.46, null], "900 K": [0.22, 0.25, 0.57, null]}, "highest_power_factor_over_relaxation_time_1e10_W_per_m_K2_s": {"300 K": 11, "600 K": 41, "900 K": 88}, "doping_at_that_power_factor_per_cm3": {"300 K": 4e+20, "600 K": 5e+20, "900 K": 6e+20}, "seebeck_coefficient_at_that_power_factor_microvolt_per_K": {"300 K": -57, "600 K": -105, "900 K": -139}, "with_a_coefficient_of_at_least_100_microvolt_per_K": {"highest_power_factor_over_relaxation_time_1e10_W_per_m_K2_s": {"300 K": 1.5}, "doping_at_that_power_factor_per_cm3": {"300 K": 4e+18}, "seebeck_coefficient_at_that_power_factor_microvolt_per_K": {"300 K": -135}}, "gap_of_these_bands_eV": 1.07}, "structure": {"origin_choice": 2, "cell": {"a": 4.361, "c": 7.106}, "sites": [["Na", "2c", 0.25, 0.25, 0.3261], ["Cu", "2a", 0.75, 0.25, 0], ["Te", "2c", 0.25, 0.25, 0.7781]], "relaxed_in": "r²SCAN", "starting_structure": "a measured one from the Crystallography Open Database"}, "ground_state": {"method": "r²SCAN", "program": "dft", "energy_above_hull_meV_per_atom": 34, "magnetic_order": "none"}, "notes_on_the_results": {"notes": ["The bands have a gap of 1.07 eV, against a gap of 1.23 eV without spin–orbit coupling.", "Within 0.3 eV of their bottom, the conduction bands have minima at Γ (one valley).", "The undoped values hang on the gap, and the coefficient above all on the assumption that electrons and holes have the same relaxation time. At 600 and 900 K they hold only for a perfect crystal, since a real one's defects can outnumber so few carriers. At 600 K the coefficient can be tens of μV/K off, since the sums count no state over 18 kT from the Fermi level. At 300 K the gap is too wide for the sums to give them.", "A null Seebeck coefficient at one doping is where the Fermi level would lie over 0.5 eV beyond the gap, which wasn't calculated.", "The highest power factor is sought among the dopings of 10¹⁷ to 10²¹ per cm³ that give the coefficient the carriers' own sign, and leave the Fermi level within 0.5 eV of the gap. At 300, 600 and 900 K it is still rising at one of those limits. At 300 K its coefficient is under 100 μV/K in size, so the carriers' own conduction of heat would leave a poor thermoelectric.", "The remaining notes are on the crystal's structure and ground state.", "Another structure of this formula, one built by analogy with a form of KCuTe, in space group P6_3/mmc, lies 16 meV per atom below the crystal."]}, "run_times": {"this_property": ["r²SCAN+SOC single point with band energies, 3 runs (6 atoms, 64 k-points): from 7 s (bands at 40 k-points) to 8 s (bands at 73 k-points) on 16 vCPUs (AMD EPYC), summing to 23 s.", "r²SCAN+SOC single point with band energies (6 atoms, 64 k-points, bands at 17 k-points): 29 s on 4 vCPUs (Intel Xeon).", "BoltzTraP2, band interpolation and Boltzmann transport (6 atoms, 7 bands, 195 irreducible k-points): 13 s on 4 vCPUs (AMD EPYC).", "BoltzTraP2, band interpolation and search for valleys (6 atoms, 7 bands, 195 irreducible k-points): 12 s on 4 vCPUs (AMD EPYC).", "Together these used 9.7 vCPU-minutes."]}}